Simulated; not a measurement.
{"formula": "InI2Br", "space_group": "P1", "property": "Bader charges", "method": {"name": "r²SCAN+rVV10, with Bader's analysis of the density", "program": "our DFT code", "known_error": "In our tests on over 100 crystals, our DFT code's and VASP's mean charges of an element differed by 0.01 e in the median, and by about 0.3 e at most, in perchlorates, where our DFT code's match a calculation with all the electrons."}, "notes": ["A Bader charge is not an oxidation state: in a salt it's usually smaller, and in an alloy it also counts how the atoms share the space.", "Our own script averages the atoms' charges, and gives any maximum of the density on a bond between two like atoms of a non-metal or metalloid to those atoms.", "The values leave out spin–orbit coupling.", "The remaining notes are on the crystal's structure and ground state.", "The gap of a halide in r²SCAN+rVV10 is typically 25 to 35% too narrow, by our tests.", "With spin–orbit coupling a gap in r²SCAN+rVV10 is usually too narrow, so it needn't be nearer the real one than the gap without."], "structure": {"cell": {"a": 7.039, "b": 7.13, "c": 7.801, "alpha": 90.75, "beta": 115.87, "gamma": 119.44}, "sites": [["In", "1a", 0, 0, 0], ["In", "1a", 0.3375, 0.672, 0.0024], ["I", "1a", 0.1727, 0.2543, 0.752], ["I", "1a", 0.1819, 0.4188, 0.2574], ["I", "1a", 0.5007, 0.9197, 0.75], ["I", "1a", 0.8394, 0.5889, 0.7479], ["Br", "1a", 0.4522, 0.0467, 0.2334], ["Br", "1a", 0.8189, 0.7771, 0.2317]], "relaxed_in": "r²SCAN+rVV10", "starting_structure": "a calculated one from the Materials Project"}, "values": {"mean_charges_e": {"In": 1.32, "I": -0.39, "Br": -0.54}, "mean_basin_volumes_Å3": {"In": 16.8, "I": 45.4, "Br": 38.4}}, "ground_state": {"method": "r²SCAN+rVV10", "program": "our DFT code", "energy_above_hull_meV_per_atom": 8, "magnetic_order": "none"}, "run_times": {"this_property": ["Our DFT code, r²SCAN+rVV10 single point with Bader charges (8 atoms, 168 k-points): 26 s on 16 vCPUs (Intel Xeon)."]}}